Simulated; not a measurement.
{"formula": "MnVO4", "space_group": "C2/m", "property": "relaxed structure and formation energy", "method": {"name": "r²SCAN+U (U = 1.7 eV on Mn and 1 eV on V)", "program": "dft", "known_error": "On oxides and halides with a U in our tests, it missed measured formation enthalpies by 0.03 eV per atom and volumes by 1% on average. Its competing phases and elements may have used any of our builds. Put on one zero, their energies agreed within 0.13 meV per atom in nine of ten, but about one magnetic run in fifty ended in another state."}, "notes": ["A learned potential took the relaxation's first steps, and DFT finished it. No distortion of lower symmetry was looked for, except any that an order of spins or orbitals brings, so the crystal may be unstable against one.", "The hull is built from a list of measured and predicted phases of these elements, in the same method. Most of those were relaxed by a learned potential and then loosely by DFT, which in a few left the potential's cell as it was.", "The energies of the metals with a U, and of O₂, F₂ and Cl₂, each have a shift that is fitted to measured formation enthalpies.", "A label such as O1 counts that element's sites, in the structure's order.", "The formation energy is relative to Mn's fitted energy, V's fitted energy and O₂'s fitted energy.", "Its gap is called direct or indirect in the zone of the magnetic cell, which is twice as large as the crystal's primitive cell and folds its bands.", "In our tests on oxides, the gap in r²SCAN with a U missed measured ones by 0.5 eV on average, and was about as often too wide as too narrow.", "r²SCAN+U can choose the wrong magnetic order, or give one to a crystal that really has none."], "caution": "Some of these results are doubtful; see the notes after them.", "structure": {"cell": {"a": 11.567, "b": 3.694, "c": 6.96, "beta": 106.25}, "sites": [["Mn", "4i", 0.2046, 0, 0.3011], ["V", "4i", 0.1021, 0, 0.7422], ["O", "4i", 0.0507, 0, 0.3485], ["O", "4i", 0.1324, 0, 0.9835], ["O", "4i", 0.2596, 0, 0.6657], ["O", "4i", 0.3696, 0, 0.3002]], "relaxed_in": "r²SCAN+U (U = 1.7 eV on Mn and 1 eV on V)", "before_relaxation": {"source": "a calculated one from the Alexandria database", "space_group": "C2/m", "cell": {"a": 11.754, "b": 3.754, "c": 7.099, "beta": 105.9}, "sites": [["Mn", "4i", 0.2037, 0, 0.2995], ["V", "4i", 0.1032, 0, 0.7443], ["O", "4i", 0.0498, 0, 0.3461], ["O", "4i", 0.133, 0, 0.986], ["O", "4i", 0.2579, 0, 0.6635], ["O", "4i", 0.3689, 0, 0.297]]}}, "values": {"formation_energy_eV_per_atom": -2.191, "energy_above_hull_meV_per_atom": 18, "band_gap_eV": 1.39, "gap_is_direct": false, "least_direct_gap_eV": 1.6, "density_g_per_cm3": 3.95, "volume_Å3_per_atom": 11.9, "magnetic_order": "antiferromagnetic", "kind_of_order_is_decided_in_this_method": true, "net_moment_μB_per_formula_unit": 0.0, "dimensions_of_bonding": 3, "is_polar": false, "nearest_neighbours_Å": {"V–O": 1.62, "Mn–O": 1.89}, "neighbours": {"Mn": "6 O (5 at 1.89 to 2.13 and 1 at 2.44 Å) [MnO₆ octahedron, uneven bonds, angles 79 to 99°]", "V": "5 O (2 at 1.62 to 1.70 and 3 at 1.91 to 2.04 Å, the nearest two 107° apart) [distorted VO₅ square pyramid; 1 more O at 2.64 Å]", "O1": "1 V at 1.70 Å and 1 Mn at 1.90 Å (V–O–Mn 150°)", "O2": "1 V at 1.62 Å and 1 Mn at 2.13 Å (V–O–Mn 170°)", "O3": "3 Mn (2 at 1.89 and 1 at 2.44 Å) and 1 V at 2.04 Å", "O4": "1 Mn at 1.91 Å and 2 V at 1.91 Å"}, "shortest_distances_of_other_pairs_Å": {"Mn–V": 2.98, "Mn–Mn": 3.25, "V–V": 3.53}, "lowest_mixture_of_other_formulas": [{"formula": "MnV2O6", "space_group": "C2/m", "share_of_atoms": 0.75, "formation_energy_eV_per_atom": -2.333, "structure_is_from": "the Materials Project"}, {"formula": "MnO2", "space_group": "P4_2/mnm", "share_of_atoms": 0.25, "formation_energy_eV_per_atom": -1.836, "structure_is_from": "the Materials Project"}], "energy_above_that_mixture_meV_per_atom": 18}, "notes_on_the_results": {"notes": ["Through its 6 O, Mn shares edges with 2 Mn and 2 V, and corners with 2 Mn (Mn–O–Mn 155°) and 3 V. Through its 5 O, V shares edges with 2 Mn, and corners with 3 Mn and 2 V (V–O–V 150°).", "The strongest bonds, judged by their lengths, form a three-dimensional network, which would be layers without the Mn–O bonds of 2.44 Å or more.", "Another structure of this formula, one from the Materials Project in space group Imma, lies 13 meV per atom below the crystal. That structure has a formation energy of −2.203 eV per atom and 10.6 Å³ per atom, and is listed with 12 atoms in its primitive cell. On its own mesh of k-points, that structure's gap is 1.5 eV in r²SCAN+U (a full calculation may find another magnetic order, and a gap that differs by about 1 eV).", "Occupations of the d shells' natural orbitals, out of 1 for each spin, with U = 1.7 eV on Mn and 1 eV on V: Mn, majority 0.99 × 2, 0.98, 0.97, 0.46 and minority 0.25, 0.13, 0.09, 0.07 × 2; V, majority 0.40, 0.35, 0.33, 0.32, 0.28 and minority 0.35, 0.34, 0.31, 0.29, 0.23.", "The electrons with a U may settle in several states, and this is the lowest that a search found in this cell."]}, "run_times": {"relaxation_and_ground_state": ["The learned potential PET-OMat, first guess at the structure, which DFT may not use (12 atoms): 15 s on 4 vCPUs (AMD EPYC).", "r²SCAN+U single point, 8 runs (spin-polarised): from 8 s (12 atoms, 72 k-points) to 37 s (12 atoms, 144 k-points, light settings) on 4 vCPUs, summing to 3.0 min.", "r²SCAN+U single point, 15 runs (spin-polarised): from 6 s (24 atoms, 81 k-points, light settings) to 44 s (48 atoms, 60 k-points, light settings) on 16 vCPUs, summing to 3.6 min.", "r²SCAN+U search for the lowest filling of the orbitals, 2 runs (spin-polarised, light settings): 17 s (12 atoms, 25 k-points) and 33 s (24 atoms, 12 k-points) on 4 vCPUs (Intel Xeon).", "r²SCAN+U relaxation (12 atoms, 120 k-points, spin-polarised, 8 steps): 20 s on 16 vCPUs (Intel Xeon).", "r²SCAN+U single point with band energies, 3 runs (24 atoms, 144 k-points, spin-polarised): from 17 s (bands at 26 k-points) to 30 s (bands at 32 k-points) on 16 vCPUs, summing to 65 s.", "Together these used 97 vCPU-minutes."]}}